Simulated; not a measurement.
{"formula": "SrCaPt2Ga2", "space_group": "P-3m1", "property": "electric field gradients and quadrupole couplings", "method": {"name": "r²SCAN", "program": "dft", "known_error": "These runs use's own PAW data, which differ from the ground state's."}, "notes": ["The gradients are for atoms at rest. Vzz is the tensor's principal value of largest size. A coupling is the size of eQVzz/h, for the isotope's tabulated quadrupole moment Q (Stone, IAEA, INDC(NDS)-0833, 2021).", "Spin–orbit coupling is left out, which can move the gradients at and beside Pt. In our tests it moved some heavy elements' by next to nothing, and Bi's in Bi₂Se₃ by over half.", "We haven't compared a gradient at Pt with measurement, so the known error doesn't cover it."], "caution": "Some of these results are doubtful; see the notes after them.", "structure": {"cell": {"a": 4.339, "c": 8.258}, "sites": [["Sr", "1a", 0, 0, 0], ["Ca", "1b", 0, 0, 0.5], ["Pt", "2d", "1/3", "2/3", 0.2721], ["Ga", "2d", "1/3", "2/3", 0.7285]], "relaxed_in": "r²SCAN", "starting_structure": "a calculated one from the Alexandria database"}, "values": {"sites": {"Sr": {"Vzz_1e21_V_per_m2": -5.52, "asymmetry": 0.0, "isotope": "87Sr", "quadrupole_coupling_size_MHz": 40.7, "highest_NQR_line_MHz": 6.79}, "Ca": {"Vzz_1e21_V_per_m2": -1.17, "asymmetry": 0.0, "isotope": "43Ca", "quadrupole_coupling_size_MHz": 1.16, "highest_NQR_line_MHz": 0.248}, "Pt": {"Vzz_1e21_V_per_m2": 23.6, "asymmetry": 0.0, "Vzz_axis": "along c"}, "Ga": {"Vzz_1e21_V_per_m2": 14.6, "asymmetry": 0.0, "isotope": "69Ga", "quadrupole_coupling_size_MHz": 60.3, "highest_NQR_line_MHz": 30.2}}}, "ground_state": {"method": "r²SCAN", "program": "dft", "energy_above_hull_meV_per_atom": 36, "magnetic_order": "none"}, "notes_on_the_results": {"notes": ["By Löwdin's projections in the DFT code, Pt's d orbitals hold 9.09 electrons, and dxy + dx²−y² − (dxz + dyz)/2 − dz² is −0.12, with z along the axis of Vzz. These counts move charge from anions to cations, so they compare only between sites with like neighbours, and to about 0.03 electron. A positive imbalance makes Vzz more positive, but uneven p orbitals, which aren't counted, often outweigh it.", "The gradient at Pt is what is left of large parts that cancel.", "At Sr, Ca and Ga, a coarser mesh of k-points may change the gradient by up to a quarter, or by 0.04 × 10²¹ V/m² where it is small."]}, "run_times": {"this_property": ["r²SCAN single point with electric field gradients (6 atoms, 3,630 k-points): 1.8 min on 4 vCPUs (Intel Xeon).", "r²SCAN single point with electric field gradients on a coarser k-mesh as a check (6 atoms, 1,800 k-points): 41 s on 4 vCPUs (Intel Xeon).", "r²SCAN single point (6 atoms, 882 k-points): 21 s on 4 vCPUs (AMD EPYC).", "Together these used 11 vCPU-minutes."]}}